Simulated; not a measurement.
{"formula": "WSiO5", "space_group": "C2/c", "property": "band gap under pressure", "method": {"name": "r²SCAN, from cells of slightly less and more volume with the shape and atoms relaxed, at 0 K", "program": "dft", "known_error": "In our tests of r²SCAN on nine mostly stiff crystals without moments, the gap's dE/d ln V was on average 1.0 eV from the measured one and its dE/dP 7 meV per GPa, though a soft crystal's error per GPa can be many times that."}, "notes": ["The slopes leave out spin–orbit coupling, which can change them.", "The remaining notes are on the crystal's structure and ground state.", "The gap in r²SCAN is typically 20 to 30% too narrow, by our tests."], "caution": "Some of these results are doubtful; see the notes after them.", "structure": {"cell": {"a": 7.431, "b": 7.417, "c": 7.341, "beta": 119.5}, "sites": [["W", "4a", 0, 0, 0], ["Si", "4e", 0, 0.3775, 0.25], ["O", "4e", 0, 0.9345, 0.25], ["O", "8f", -0.001, 0.2457, 0.072], ["O", "8f", 0.2054, 0.5005, 0.3517]], "relaxed_in": "r²SCAN", "starting_structure": "a calculated one from the Alexandria database"}, "values": {"gap_slope_with_pressure_meV_per_GPa": 17.8, "gap_slope_with_log_volume_eV": -0.86, "least_direct_gap_slope_with_log_volume_eV": -0.86, "hydrostatic_bulk_modulus_GPa": 48.5}, "ground_state": {"method": "r²SCAN", "program": "dft", "energy_above_hull_meV_per_atom": 62, "band_gap_eV": 2.89, "band_gap_with_spin_orbit_eV": 2.83, "magnetic_order": "none"}, "notes_on_the_results": {"notes": ["With 2% less and more volume (steps of 0.02 in ln V), and the shape and atoms relaxed, the pressure changes by +1.02 and −0.92 GPa, which is a bulk modulus of 48.5 GPa. Each 1% of volume changes a by −0.19%, b by 0.95% and c by 0.07%, and the angles too.", "The r²SCAN gap changes by +15 meV when squeezed and by −20 meV when stretched, so dE/d ln V is −0.86 eV and dE/dP is 17.8 meV per GPa.", "The gap stays direct, so the least direct gap has nearly the same slope.", "A slope of under 1 eV in the volume is within the method's error, so even its sign is unsure."]}, "run_times": {"this_property": ["r²SCAN relaxation in a fixed cell, 7 runs (14 atoms, 243 k-points): from 8 s (1 step) to 17 s (5 steps) on 16 vCPUs (AMD EPYC), summing to 80 s.", "r²SCAN single point with band energies, 3 runs (14 atoms, bands at 43 k-points): from 8 s (60 k-points) to 10 s (54 k-points) on 4 vCPUs (AMD EPYC), summing to 27 s.", "Together these used 23 vCPU-minutes."]}}